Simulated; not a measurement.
{"formula": "Ba3Se2S", "space_group": "P-3m1", "property": "Seebeck coefficient against doping and temperature", "of": {"carriers": "electrons"}, "method": {"name": "Boltzmann equation at a constant relaxation time, on HSE06's bands with spin–orbit coupling, as our own script fitted them to its levels and r²SCAN's", "program": "The DFT code and BoltzTraP2 26.3.1", "known_error": "In our only tests with gaps over 1 eV in r²SCAN, on three oxides and TiCoSb, whose gaps reach 2.2 eV, it fell short of all 14 measured coefficients, typically by a third. Our checks add no k-points between the lines that a note describes, so a value can occasionally be off by several times what they show, above all where many bands cross near an edge, as in a supercell."}, "notes": ["Each mass is that of one parabolic band with as many electrons and the same conductivity or Seebeck coefficient.", "The values without an axis are for grains of all orientations side by side.", "While one sign of carrier conducts, the coefficient depends on how the relaxation time changes with energy, and not on its length. The second set of values has scattering in proportion to the density of states, which in doped crystals missed measurements by more, nearly always falling short, and sometimes had the wrong sign.", "The highest power factor is sought among the dopings of 10¹⁷ to 10²¹ per cm³ that give the coefficient the carriers' own sign, and leave the Fermi level within 0.5 eV of the gap.", "Doping only moves the Fermi level in the static crystal's bands, which is crude at 10²¹ per cm³. Phonon drag and polarons are left out, and whether the crystal can be so doped or so heated isn't calculated.", "The remaining notes are on the crystal's structure and ground state.", "The gap in r²SCAN+rVV10 is typically 20 to 30% too narrow, by our tests."], "structure": {"cell": {"a": 4.621, "c": 11.323}, "sites": [["Ba", "1a", 0, 0, 0], ["Ba", "2d", "1/3", "2/3", 0.3405], ["Se", "2d", "1/3", "2/3", 0.8298], ["S", "1b", 0, 0, 0.5]], "relaxed_in": "r²SCAN+rVV10", "starting_structure": "a calculated one from the Open Quantum Materials Database"}, "values": {"net_doping_per_cm3": [1e+18, 1e+19, 1e+20, 1e+21], "seebeck_coefficient_microvolt_per_K": {"300 K": [-497, -301, -125, -31], "600 K": [-586, -389, -199, -61], "900 K": [-639, -441, -248, -88]}, "seebeck_coefficient_with_scattering_by_density_of_states_microvolt_per_K": {"300 K": [-453, -258, -93, -18], "600 K": [-541, -344, -159, -38], "900 K": [-592, -395, -204, -58]}, "seebeck_coefficient_by_axis_microvolt_per_K": {"a": {"300 K": [-497, -301, -125, -31], "600 K": [-586, -389, -199, -62], "900 K": [-639, -441, -248, -89]}, "c": {"300 K": [-497, -301, -125, -31], "600 K": [-586, -389, -199, -61], "900 K": [-638, -440, -247, -86]}}, "conductivity_over_relaxation_time_1e18_per_ohm_m_s": {"300 K": [0.067, 0.67, 6.6, 62], "600 K": [0.066, 0.66, 6.5, 61], "900 K": [0.064, 0.64, 6.4, 61]}, "conductivity_over_relaxation_time_by_axis_1e18_per_ohm_m_s": {"a": {"300 K": [0.067, 0.67, 6.6, 62], "600 K": [0.066, 0.66, 6.5, 62], "900 K": [0.065, 0.65, 6.4, 61]}, "c": {"300 K": [0.066, 0.66, 6.6, 61], "600 K": [0.065, 0.65, 6.5, 61], "900 K": [0.064, 0.64, 6.3, 60]}}, "fermi_level_above_the_conduction_band_bottom_eV": {"300 K": [-0.08, -0.02, 0.07, 0.34], "600 K": [-0.22, -0.1, 0.04, 0.33], "900 K": [-0.38, -0.2, -0.01, 0.32]}, "conductivity_mass_in_electron_masses": {"300 K": [0.42, 0.42, 0.43, 0.46], "600 K": [0.43, 0.43, 0.43, 0.46], "900 K": [0.44, 0.44, 0.44, 0.46]}, "seebeck_mass_in_electron_masses": {"300 K": [1.0, 1.0, 1.0, 1.0], "600 K": [1.0, 1.0, 1.0, 1.0], "900 K": [1.0, 1.0, 1.0, 1.0]}, "highest_power_factor_over_relaxation_time_1e10_W_per_m_K2_s": {"300 K": 10, "600 K": 29, "900 K": 52}, "doping_at_that_power_factor_per_cm3": {"300 K": 9e+19, "600 K": 3e+20, "900 K": 4e+20}, "seebeck_coefficient_at_that_power_factor_microvolt_per_K": {"300 K": -133, "600 K": -133, "900 K": -136}, "gap_of_these_bands_eV": 2.72}, "ground_state": {"method": "r²SCAN+rVV10", "program": "dft", "energy_above_hull_meV_per_atom": 4, "magnetic_order": "none"}, "notes_on_the_results": {"notes": ["The bands are r²SCAN's, corrected by a fit to HSE06's own levels at 41 k-points. Near the edges the fit misses a point that is left out of it by about 4 meV, on average.", "The bands have a gap of 2.72 eV, against a gap of 2.27 eV in r²SCAN with spin–orbit coupling.", "Within 0.3 eV of their bottom, the conduction bands have minima at M (3 valleys). Valleys with a barrier of under 15 meV between them count as one. Where two bands cross, the interpolation can make the crossing look like a valley.", "The sums count the calculated bands' states within 1.2 eV of the band edges, with BoltzTraP2's limit on the Fermi function's argument (fd._FD_XMAX) set to 60. For the second set, our script finds the mean squared velocity at each energy in bins of 0.005 meV, on up to eight randomly shifted k-meshes.", "BoltzTraP2 interpolated the bands from 524 k-points that symmetry leaves distinct, and misses further points near the edges by about 1 meV. The crystal's lattice planes lie up to 11.3 Å apart, so each k-point near a band edge was put on a line of 12 across the zone, at right angles to those planes. As a check, the sums were repeated with lines of half as many, and with a Fourier series that is smoother from one line to the next, each time with other random shifts. That changes the given tables of Seebeck coefficients and conductivities by 4% or less, with a coefficient's size taken as at least 86 μV/K and at most 500."]}, "run_times": {"this_property": ["r²SCAN single point, 2 runs (6 atoms): 7 s (50 k-points) and 9 s (243 k-points) on 4 vCPUs (AMD EPYC).", "r²SCAN single point with band energies, 2 runs (6 atoms, 50 k-points): 7 s (bands at 20 k-points) and 8 s (bands at 52 k-points) on 4 vCPUs (AMD EPYC).", "r²SCAN+SOC single point with band energies, 3 runs (6 atoms, 50 k-points): from 12 s (bands at 31 k-points) to 21 s (bands at 134 k-points) on 16 vCPUs (Intel Xeon), summing to 53 s.", "r²SCAN+SOC single point with band energies (6 atoms, 50 k-points, bands at 7 k-points): 18 s on 4 vCPUs (Intel Xeon).", "Gaussian-process model of a hybrid's correction to the bands, 3 runs: 1 to 2 s each on 4 vCPUs (AMD EPYC), summing to 4 s.", "HSE06+SOC single point with band energies, 2 runs (6 atoms, 36 k-points, light settings): 2.3 min (bands at 15 k-points) and 4.1 min (bands at 19 k-points) on 16 vCPUs (Intel Xeon).", "r²SCAN+SOC single point with band energies, 2 runs (6 atoms, 50 k-points, bands at 161 k-points): 22 to 25 s each on 16 vCPUs (Intel Xeon).", "BoltzTraP2, band interpolation and Boltzmann transport, 3 runs (6 atoms, 8 bands): from 13 s (524 irreducible k-points) to 15 s (389 irreducible k-points) on 4 vCPUs (AMD EPYC), summing to 42 s.", "BoltzTraP2, band interpolation and search for valleys (6 atoms, 8 bands, 208 irreducible k-points): 4 s on 4 vCPUs (AMD EPYC).", "Together these used 2.2 vCPU-hours."]}}